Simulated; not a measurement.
{"material": "amorphous SrTiO₃ on GaN", "family": "amorphous insulators on GaN and silicon carbide", "design": {"channel": "GaN", "host": "Ti", "guest": "Sr", "share": 0.5, "nitrogen": 0}, "what": "one cell of amorphous SrTiO₃", "formula": "Sr21Ti21O63", "method": "Quenched from the melt with the learned potential PET-MAD, which also gave the vibrations, and relaxed with its cell in r²SCAN (our DFT code). The gap with vibrations is from one snapshot, so its difference from the gap at rest is noisy. A gap is at Γ. It passes over one filled level for every 20 anions, and up to as many empty ones that are spread over fewer than ten atoms. The optical permittivity is from r²SCAN in VASP.", "check_against_measurements": {"summary": "Barriers for holes were compared with 18 photoemission values from three groups, mostly of simple oxides on GaN. A change of insulator within one group's values was 0.63 eV off, against 1.03 eV for predicting no change, but among the metal oxides alone it was hardly better than predicting no change. Barriers for electrons failed the same check (1.6 eV off, no better than no change), and oxynitrides, the interface's own dipole and the other properties are unchecked.", "properties": {"barrier for holes": {"bar": "missed, with an error in a change of 0.63 eV, where 0.5 was allowed and predicting no change gives 1.03", "least_change_taken_as_resolved": "0.65 eV"}}, "failed": {"barrier for electrons": "an error in a change of 1.63 eV, against a bar of 0.50 and 1.60 for predicting no change"}}, "known_limit": "Against 12 measured cases on GaN and SiC, ten of this method's conduction edges were within about 0.8 eV, as often high as low. MgO's was about 3 eV too low, and that of an oxide of Al and Ti 1.5 eV too high. So a change in the barrier for electrons between insulators was no better than predicting none.", "caveats": ["By our own rule, a cell is partly crystallised if its cations' strongest Bragg peak is over half a perfect crystal's. Glassy ones have 0.15 to 0.4 of it, and some lie between.", "The hybrid's gaps of these glasses can miss those of real films by about 2 eV either way. Silica's is 9.9 eV against a measured 8.9 (Afanas'ev and Stesmans, 2000), and MgO's barriers on GaN are 2.3 eV for holes and 0.1 for electrons, against a measured 1.2 and 2.8 (Supardan and colleagues, 2019)."], "quench_ps": 13.8, "partly_crystallised": false, "density_g_cm3": 3.804, "optical_permittivity_zz": 3.48, "gap_ev": {"r2scan": 3.809, "hse06": 4.995, "dielectric_dependent_pbe0": 6.03, "dielectric_dependent_pbe0_with_vibrations": 5.505}, "cations": {"Sr": {"anions_around": 6.619, "median_bond_angstrom": 2.582}, "Ti": {"anions_around": 4.81, "median_bond_angstrom": 1.875}}, "largest_force_left_ev_angstrom": 0.032, "structure_from_learned_potential": {"lattice_angstrom": [[11.945, 0.0, 0.0], [0.0, 11.945, 0.0], [0.0, 0.0, 11.945]], "sites_fractional": [["O", 0.2275, 0.6272, 0.8437], ["O", 0.3193, 0.4192, 0.9117], ["O", 0.8251, 0.8035, 0.8208], ["O", 0.0549, 0.7573, 0.9314], ["O", 0.5553, 0.4277, 0.8664], ["O", 0.8289, 0.7588, 0.4448], ["Ti", 0.8815, 0.2091, 0.0707], ["Ti", 0.1462, 0.9701, 0.4468], ["Ti", 0.4733, 0.8639, 0.6815], ["O", 0.9099, 0.4495, 0.3826], ["Sr", 0.7298, 0.2287, 0.435], ["O", 0.192, 0.0358, 0.8605], ["O", 0.4298, 0.3759, 0.137], ["Ti", 0.4389, 0.0519, 0.4334], ["Ti", 0.2324, 0.7056, 0.7175], ["O", 0.7923, 0.0644, 0.3326], ["Sr", 0.8912, 0.6172, 0.8823], ["Ti", 0.4231, 0.1579, 0.0646], ["O", 0.9396, 0.8979, 0.2589], ["O", 0.0948, 0.7096, 0.1421], ["Sr", 0.2216, 0.3892, 0.0827], ["Sr", 0.9558, 0.5556, 0.1751], ["Sr", 0.2576, 0.964, 0.1788], ["O", 0.0869, 0.048, 0.3318], ["O", 0.4579, 0.8906, 0.5352], ["O", 0.384, 0.7359, 0.6878], ["Sr", 0.3031, 0.1253, 0.7092], ["O", 0.8211, 0.6641, 0.076], ["O", 0.4099, 0.9661, 0.78], ["O", 0.4313, 0.9998, 0.0524], ["Sr", 0.6536, 0.0064, 0.1772], ["O", 0.6576, 0.7994, 0.2214], ["O", 0.6902, 0.8461, 0.0032], ["O", 0.5752, 0.6049, 0.0913], ["Ti", 0.6787, 0.7943, 0.8524], ["O", 0.9958, 0.9117, 0.4962], ["Sr", 0.6366, 0.5278, 0.7045], ["O", 0.9861, 0.6545, 0.3554], ["O", 0.9367, 0.2167, 0.3888], ["Sr", 0.036, 0.2178, 0.5769], ["O", 0.0194, 0.4317, 0.6328], ["O", 0.4168, 0.2011, 0.3521], ["O", 0.5998, 0.423, 0.5285], ["Ti", 0.6781, 0.7179, 0.0999], ["Sr", 0.2059, 0.2148, 0.328], ["Sr", 0.1929, 0.4257, 0.744], ["Sr", 0.4047, 0.3227, 0.5225], ["O", 0.1388, 0.8321, 0.7293], ["O", 0.9957, 0.1924, 0.1907], ["O", 0.8247, 0.2916, 0.6053], ["Ti", 0.8722, 0.4321, 0.6332], ["O", 0.2886, 0.174, 0.1292], ["Sr", 0.344, 0.7245, 0.4708], ["Ti", 0.5861, 0.4944, 0.4002], ["O", 0.205, 0.3173, 0.5024], ["O", 0.6195, 0.8356, 0.7057], ["O", 0.8217, 0.4488, 0.776], ["O", 0.1325, 0.2322, 0.7695], ["O", 0.6301, 0.3567, 0.2948], ["O", 0.7208, 0.571, 0.3407], ["O", 0.5614, 0.0066, 0.3636], ["O", 0.379, 0.3287, 0.7169], ["Ti", 0.1316, 0.8892, 0.8754], ["Sr", 0.634, 0.8154, 0.4185], ["O", 0.0652, 0.5278, 0.9963], ["O", 0.2408, 0.5945, 0.3347], ["O", 0.4902, 0.8033, 0.9054], ["O", 0.4543, 0.1252, 0.5619], ["Ti", 0.9262, 0.0656, 0.2729], ["O", 0.7507, 0.2368, 0.0002], ["Sr", 0.9063, 0.8643, 0.0465], ["Ti", 0.396, 0.912, 0.9266], ["O", 0.1426, 0.8126, 0.3854], ["Ti", 0.054, 0.1263, 0.8429], ["O", 0.1653, 0.054, 0.5666], ["O", 0.9727, 0.2126, 0.9459], ["O", 0.4382, 0.1982, 0.9178], ["Ti", 0.1849, 0.7153, 0.2688], ["Ti", 0.9569, 0.3256, 0.2828], ["O", 0.9463, 0.1073, 0.7349], ["O", 0.4444, 0.434, 0.354], ["Sr", 0.8035, 0.241, 0.8088], ["O", 0.2066, 0.6136, 0.6057], ["Ti", 0.4315, 0.3406, 0.8559], ["O", 0.2977, 0.9946, 0.384], ["O", 0.2604, 0.85, 0.9688], ["O", 0.6677, 0.6486, 0.8632], ["O", 0.3155, 0.7806, 0.2396], ["O", 0.5425, 0.1873, 0.154], ["Sr", 0.1148, 0.491, 0.4525], ["Sr", 0.9362, 0.9091, 0.6889], ["Ti", 0.9615, 0.8125, 0.3837], ["Sr", 0.4376, 0.6026, 0.932], ["O", 0.8619, 0.3541, 0.1582], ["Sr", 0.4177, 0.5942, 0.2215], ["Ti", 0.1538, 0.6478, 0.001], ["O", 0.0948, 0.3855, 0.2588], ["O", 0.0021, 0.9664, 0.8964], ["O", 0.281, 0.596, 0.0694], ["Ti", 0.4866, 0.3082, 0.2608], ["Sr", 0.655, 0.3977, 0.0785], ["O", 0.8546, 0.0601, 0.1197], ["Ti", 0.8432, 0.5939, 0.4212], ["O", 0.5199, 0.6339, 0.4218], ["O", 0.8073, 0.5604, 0.5685]]}, "structure_after_r2scan": {"lattice_angstrom": [[11.829, -0.182, -0.029], [-0.182, 11.773, -0.174], [-0.029, -0.174, 12.082]], "sites_fractional": [["O", 0.2257, 0.6274, 0.8446], ["O", 0.3102, 0.4166, 0.9077], ["O", 0.8314, 0.8048, 0.8331], ["O", 0.0527, 0.7535, 0.9338], ["O", 0.5537, 0.4232, 0.8994], ["O", 0.841, 0.7669, 0.4777], ["Ti", 0.884, 0.2028, 0.0659], ["Ti", 0.1573, 0.9782, 0.4312], ["Ti", 0.4844, 0.8747, 0.6846], ["O", 0.8952, 0.4435, 0.3805], ["Sr", 0.74, 0.2587, 0.4238], ["O", 0.1757, 0.0136, 0.7983], ["O", 0.4094, 0.3493, 0.1354], ["Ti", 0.4497, 0.0462, 0.4353], ["Ti", 0.2269, 0.7058, 0.7187], ["O", 0.8011, 0.0937, 0.3222], ["Sr", 0.8829, 0.6098, 0.882], ["Ti", 0.4171, 0.1723, 0.0709], ["O", 0.9271, 0.8966, 0.27], ["O", 0.0839, 0.7041, 0.1416], ["Sr", 0.193, 0.3673, 0.063], ["Sr", 0.9404, 0.5541, 0.178], ["Sr", 0.2631, 0.9596, 0.1708], ["O", 0.1092, 0.0394, 0.3044], ["O", 0.476, 0.8978, 0.5393], ["O", 0.376, 0.7572, 0.6871], ["Sr", 0.3092, 0.129, 0.6985], ["O", 0.8093, 0.6513, 0.0714], ["O", 0.4286, 0.9863, 0.7799], ["O", 0.4454, 0.0091, 0.0547], ["Sr", 0.6536, 0.0121, 0.1722], ["O", 0.6701, 0.8045, 0.2217], ["O", 0.6886, 0.8437, 0.005], ["O", 0.5585, 0.6112, 0.0948], ["Ti", 0.6805, 0.7946, 0.8527], ["O", 0.0053, 0.9376, 0.4916], ["Sr", 0.6224, 0.4922, 0.7207], ["O", 0.9761, 0.6554, 0.3587], ["O", 0.9748, 0.2207, 0.3877], ["Sr", 0.0354, 0.211, 0.583], ["O", 0.0181, 0.426, 0.6454], ["O", 0.4171, 0.1944, 0.3508], ["O", 0.5952, 0.4387, 0.5237], ["Ti", 0.6725, 0.7185, 0.1003], ["Sr", 0.2036, 0.2262, 0.3367], ["Sr", 0.204, 0.4251, 0.7294], ["Sr", 0.4094, 0.3244, 0.5223], ["O", 0.1149, 0.8091, 0.7311], ["O", 0.0032, 0.1943, 0.1843], ["O", 0.8232, 0.2818, 0.6052], ["Ti", 0.8703, 0.4251, 0.6455], ["O", 0.279, 0.1623, 0.1283], ["Sr", 0.3383, 0.7436, 0.4694], ["Ti", 0.5766, 0.5062, 0.3964], ["O", 0.2088, 0.3336, 0.5215], ["O", 0.6326, 0.851, 0.7124], ["O", 0.8116, 0.4323, 0.7846], ["O", 0.1383, 0.2307, 0.7753], ["O", 0.6256, 0.3762, 0.2904], ["O", 0.7172, 0.5909, 0.3587], ["O", 0.5717, 0.0069, 0.3622], ["O", 0.4123, 0.3443, 0.7186], ["Ti", 0.1321, 0.8864, 0.8811], ["Sr", 0.6424, 0.812, 0.4147], ["O", 0.0472, 0.5181, 0.9952], ["O", 0.2295, 0.5955, 0.3391], ["O", 0.4931, 0.8117, 0.8975], ["O", 0.4663, 0.132, 0.5589], ["Ti", 0.9341, 0.0679, 0.2665], ["O", 0.7497, 0.2195, 0.9968], ["Sr", 0.9092, 0.8579, 0.0518], ["Ti", 0.4109, 0.9297, 0.9227], ["O", 0.135, 0.8107, 0.3896], ["Ti", 0.0594, 0.1155, 0.839], ["O", 0.1889, 0.0878, 0.53], ["O", 0.9738, 0.2113, 0.9433], ["O", 0.4146, 0.1934, 0.9208], ["Ti", 0.1736, 0.7117, 0.27], ["Ti", 0.9635, 0.3246, 0.2792], ["O", 0.9478, 0.0842, 0.739], ["O", 0.4343, 0.4309, 0.3518], ["Sr", 0.8049, 0.2194, 0.8081], ["O", 0.2083, 0.6106, 0.605], ["Ti", 0.4281, 0.3392, 0.8663], ["O", 0.3138, 0.9649, 0.3873], ["O", 0.2684, 0.8733, 0.9606], ["O", 0.6598, 0.6459, 0.8496], ["O", 0.3052, 0.7741, 0.2341], ["O", 0.5494, 0.1955, 0.1559], ["Sr", 0.1089, 0.4934, 0.4608], ["Sr", 0.9236, 0.881, 0.6684], ["Ti", 0.9624, 0.8198, 0.3925], ["Sr", 0.4292, 0.6084, 0.935], ["O", 0.8617, 0.3471, 0.1553], ["Sr", 0.3985, 0.5841, 0.2208], ["Ti", 0.1422, 0.6377, 0.0008], ["O", 0.0961, 0.3958, 0.2574], ["O", 0.0389, 0.9831, 0.9494], ["O", 0.2677, 0.5846, 0.0662], ["Ti", 0.4827, 0.3051, 0.2618], ["Sr", 0.6594, 0.3877, 0.0782], ["O", 0.8608, 0.0523, 0.1183], ["Ti", 0.845, 0.5938, 0.4342], ["O", 0.5054, 0.6434, 0.4085], ["O", 0.8194, 0.556, 0.5809]]}, "run_times": ["r²SCAN and HSE06 on the channel's crystal in our DFT code (4 atoms): 11 s on 16 vCPUs (Intel Xeon).", "melt, quench and vibrations of the glass with PET-MAD, 6 runs (105 atoms): 3,037 to 3,179 s each on 4 vCPUs (AMD EPYC).", "r²SCAN relaxation of the glass in our DFT code, 6 runs (105 atoms): 158 to 1,038 s each on 16 vCPUs (AMD EPYC, Intel Xeon).", "levels of the glass in our DFT code, once with HSE06 and twice with dielectric-dependent PBE0, 6 runs (105 atoms): 430 to 1,844 s each on 16 vCPUs (AMD EPYC, Intel Xeon).", "melt and quench of the insulator on the channel with PET-MAD, 10 runs (287 atoms): 1,172 to 1,411 s each on 16 vCPUs (AMD EPYC).", "r²SCAN relaxation of the stack in our DFT code, 10 runs (377 atoms): 558 to 1,565 s each on 16 vCPUs (Intel Xeon)."]}